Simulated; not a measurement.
{"formula": "BaBe(PO4)F", "space_group": "Cc", "property": "piezoelectric response", "method": {"name": "r²SCAN, from the Berry phases and stresses of strained cells, the Born charges and the vibrations at Γ, at 0 K", "program": "dft", "known_error": "In our tests of r²SCAN on three crystals like wurtzite, d₃₃ was 2 to 20% from the measured one, and a soft crystal's coefficients, or those whose electrons' and atoms' parts largely cancel, can be much further off."}, "notes": ["The coefficients are the independent ones of one domain, in Voigt's notation, with x along a and y in the plane of a and b. e is for a held strain, and d for a free crystal. Both change sign in the inverted crystal.", "The remaining notes are on the crystal's structure and ground state.", "The gap in r²SCAN is typically 20 to 30% too narrow, by our tests."], "structure": {"cell": {"a": 6.888, "b": 6.891, "c": 9.053, "beta": 111.98}, "sites": [["Ba", "4a", 0, 0.1255, 0], ["Be", "4a", 0.0933, 0.3831, 0.6643], ["P", "4a", 0.4303, 0.1362, 0.8349], ["O", "4a", 0.0075, 0.4354, 0.8029], ["O", "4a", 0.0871, 0.2067, 0.3406], ["O", "4a", 0.2148, 0.1767, 0.7023], ["O", "4a", 0.3985, 0.1256, 0.9951], ["F", "4a", 0.2468, 0.4558, 0.153]], "relaxed_in": "r²SCAN", "starting_structure": "a measured one from the Crystallography Open Database"}, "values": {"largest_longitudinal_e_C_per_m2": 0.62, "largest_longitudinal_d_pC_per_N": 4.2, "largest_shear_d_pC_per_N": 5.5, "size_of_hydrostatic_d_pC_per_N": 5.7, "largest_longitudinal_g_mV_m_per_N": 51.3, "largest_thickness_coupling_k2_percent": 3.6, "largest_shear_thickness_coupling_k2_percent": 1.3, "largest_clamped_film_e31f_C_per_m2": 0.25, "largest_harvesting_figure_GPa": 0.68, "e_C_per_m2": {"e11": 0.62, "e12": 0.42, "e13": 0.23, "e15": -0.04, "e24": 0.04, "e26": 0.2, "e31": 0.07, "e32": -0.1, "e33": 0.24, "e35": 0.07}, "d_pC_per_N": {"d11": 4.0, "d12": 2.1, "d13": -0.4, "d15": -1.0, "d24": 1.2, "d26": 5.4, "d31": 0.7, "d32": -2.0, "d33": 1.8, "d35": 2.0}, "elastic_constants_GPa": {"C11": 135, "C12": 50.8, "C13": 48.2, "C22": 113, "C23": 51.8, "C33": 176, "C44": 48.4, "C55": 34.9, "C66": 37.8, "C15": -0.9, "C25": -0.7, "C35": 1.6, "C46": -3.1}}, "ground_state": {"method": "r²SCAN", "program": "dft", "energy_above_hull_meV_per_atom": 0, "magnetic_order": "none"}, "notes_on_the_results": {"notes": ["The longitudinal e is largest in size along a, at +0.62 C/m². Of that, 0.00 comes from the electrons with the atoms held, and +0.62 from the atoms' shifts, to which the vibration at 116 cm⁻¹ (45% Ba, 34% O and 12% P, by kinetic energy) gives +0.53.", "A plate's most nearly longitudinal thickness vibration has a coupling k² of up to 3.6%, with the plate's normal along a. Along it, the static permittivity with the cell held is 8.7, and the stiffness against stretching is 135 GPa. A shear thickness vibration's k² is up to 1.3%, with the normal along b. Its motion is along (x, y, z) = (0.96, 0.00, 0.26), with an e of 0.20 C/m² in size and a stiffness at zero field of 37.0 GPa. The static permittivity along that normal is 9.6.", "In a film that its substrate holds in the plane, the transverse coefficient e₃₁,f, which is the charge on its faces for a stretch in the plane, is up to 0.25 C/m² in size, with the film's normal along (x, y, z) = (−0.61, 0.00, 0.79). With that normal, e₃₁,f is −0.25 C/m² for a stretch along (x, y, z) = (0.00, 1.00, 0.00), against −0.02 for one across that. Of the −0.25, +0.32 comes from the electrons with the atoms held, and −0.57 from the atoms' shifts, to which the vibration at 1005 cm⁻¹ (59% O and 41% P, by kinetic energy) gives −0.43. The harvesting figure e₃₁,f²/ε is up to 0.68 GPa, with the normal along (x, y, z) = (−0.71, 0.00, 0.71), where the film's relative permittivity is 10.4.", "In size, the largest longitudinal d is 4.2 pC/N, along (x, y, z) = (0.84, 0.54, −0.04). The largest voltage coefficient g of a plate with electrodes on its faces, which is d over the free crystal's permittivity, both along its normal, is 51.3 mV m/N, along (x, y, z) = (0.87, 0.50, −0.04). The largest shear coefficient of any cut is 5.5 pC/N in size, with the field along b, and the shear in a plane that contains the field. The hydrostatic coefficient, which is the polarisation that an equal pressure on all sides gives, is 5.7 pC/N in size.", "The remaining notes are on the crystal's structure and ground state.", "The crystal's relaxation began in space group P1 with 16 atoms in the primitive cell, and ended within 0.03 Å of the higher symmetry of space group Cc."]}, "run_times": {"this_property": ["r²SCAN DFPT Γ-point phonons, permittivity and Born charges with their ground state (16 atoms, 48 k-points, further k-points of its own for the field's response): 37 s on 16 vCPUs (AMD EPYC).", "r²SCAN single point with Berry-phase polarisation, 13 runs (16 atoms, 75 k-points): 18 to 21 s each on 4 vCPUs (AMD EPYC), summing to 4.4 min.", "Together these used 27 vCPU-minutes."]}}